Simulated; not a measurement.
{"formula": "Li3Mg5PbBi3", "space_group": "R3m", "property": "refractive index and optical absorption", "method": {"name": "r²SCAN with spin–orbit coupling, by independent particles, with the shift that would give HSE06's gap without the coupling, and without excitons, local fields or phonons", "program": "dft", "known_error": "In our tests it missed 15 measured gaps of compounds of Tl, Pb or Bi by 0.4 eV on average, mostly too low, and eight refractive indices were 4% too high."}, "notes": ["Each transition is smeared by 0.1 eV, which limits how well an onset is placed.", "The remaining notes are on the crystal's structure and ground state.", "The ground state's two gaps alone don't show whether spin–orbit coupling has inverted the bands.", "Without spin–orbit coupling, the gap in r²SCAN+rVV10 of a compound of Pb, Bi or Po can be far wider than the real one, as it is in PbTe and Bi₂Te₃.", "With spin–orbit coupling a gap in r²SCAN+rVV10 is usually too narrow, unless the bands are inverted, so it needn't be nearer the real one than the gap without."], "caution": "Some of these results are doubtful; see the notes after them.", "values": {"refractive_index_at_long_wavelengths": 3.74, "electronic_permittivity": 14.0, "refractive_index_at_589_nm": 3.91, "refractive_index_at_589_nm_by_polarisation": {"across c": 3.91, "along c": 3.92}, "birefringence_at_long_wavelengths": 0.212, "birefringence_at_589_nm": 0.012, "abbe_number": null, "onset_of_direct_absorption_at_1_per_μm_eV": 0.65, "onset_above_band_gap_eV": 0.46, "onset_of_direct_absorption_at_10_per_μm_eV": 1.56, "direct_absorption_at_589_nm_per_μm": 22, "efficiency_of_an_ideal_solar_cell_0.5_μm_thick_by_direct_absorption_percent": 1.0}, "structure": {"cell": {"a": 4.785, "c": 46.968}, "sites": [["Li", "3a", 0, 0, 0], ["Li", "3a", 0, 0, 0.25], ["Li", "3a", 0, 0, 0.4999], ["Mg", "3a", 0, 0, 0.1239], ["Mg", "3a", 0, 0, 0.3742], ["Mg", "3a", 0, 0, 0.6248], ["Mg", "3a", 0, 0, 0.7483], ["Mg", "3a", 0, 0, 0.8754], ["Pb", "3a", 0, 0, 0.0618], ["Bi", "3a", 0, 0, 0.3117], ["Bi", "3a", 0, 0, 0.5621], ["Bi", "3a", 0, 0, 0.8128]], "relaxed_in": "r²SCAN+rVV10", "starting_structure": "a calculated one from the Materials Project"}, "ground_state": {"method": "r²SCAN+rVV10", "program": "dft", "energy_above_hull_meV_per_atom": 6, "magnetic_order": "none"}, "notes_on_the_results": {"notes": ["Every transition is moved down by 0.03 eV, which without the coupling would make the least direct gap 0.65 eV, as in HSE06. The coupling narrows r²SCAN's least direct gap by 0.45 eV, to 0.24 eV, which the shift makes 0.21 eV. It narrows r²SCAN's band gap by 0.46 eV, and the same change turns the 0.65 eV in HSE06 into 0.19 eV.", "Direct absorption that is under 1 per μm, but can still matter in a thick piece, begins at the least direct gap of 0.21 eV.", "The polarisations' onsets lie close together: their spread, from where one reaches 1 per μm to where all do, is 0.04 eV.", "Up to 7 eV, the mean ε₂, smoothed by 0.1 eV, has a peak of 25 at 3.2 eV.", "Light of 589 nm lies above the direct gap, so the index there is the real part of a complex one, which we haven't tested and which can change fast with the wavelength. The mean index rises by 0.0815 from 656 to 486 nm, for an Abbe number of 35.7, which doesn't count, since the crystal absorbs at or near those wavelengths.", "Sunlight (AM1.5G) offers 69.0 mA/cm² above the band gap of 0.19 eV, of which a film 500 nm thick on a mirror, with no reflection at its front, absorbs 60.5. With only the radiative loss of a perfect absorber with that gap, a film's efficiency would be 1.0%.", "Without the coupling, by the same functional and shift, absorption would reach 1 per μm at 0.94 eV, which is 0.29 eV above its band gap of 0.65 eV; the spread between polarisations would be 0.26 eV; at 589 nm the absorption would be 28 per μm and the index 4.44; a film's efficiency would be 16.8%.", "The coupling could be strong enough here to have inverted the bands, which this crystal's symmetry wouldn't show. If it has, this isn't an ordinary insulator's spectrum."]}, "run_times": {"this_property": ["r²SCAN single point, 2 runs (12 atoms): 13 s (49 k-points) and 23 s (128 k-points) on 4 vCPUs (Intel Xeon).", "r²SCAN single point with band energies (12 atoms, 100 k-points, bands at 59 k-points): 11 s on 16 vCPUs (Intel Xeon).", "r²SCAN single point with band energies (12 atoms, 100 k-points, bands at 8 k-points): 21 s on 4 vCPUs (Intel Xeon).", "HSE06 single point with band energies (12 atoms, 64 k-points, bands at 2 k-points): 29 s on 16 vCPUs (AMD EPYC 9R45).", "r²SCAN+SOC single point with band energies (12 atoms, 64 k-points, with a search for the band edges over many further k-points): 23 s on 16 vCPUs (Intel Xeon).", "r²SCAN+SOC ground state and band symmetries (12 atoms, 6×6×6 k-mesh): 1.9 min on 16 vCPUs (Intel Xeon).", "r²SCAN+SOC single point with independent-particle optics (12 atoms, 121 k-points, 3,267-point k-mesh for the optics, 232 bands): 5.9 min on 16 vCPUs (AMD EPYC).", "r²SCAN single point with independent-particle optics (12 atoms, 121 k-points, 3,267-point k-mesh for the optics, 116 bands): 2.0 min on 16 vCPUs (Intel Xeon).", "r²SCAN single point with independent-particle optics (12 atoms, 121 k-points, 116 bands, k·p interpolation between the k-points): 1.7 min on 4 vCPUs (Intel Xeon).", "Together these used 3.1 vCPU-hours."]}}